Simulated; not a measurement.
{"formula": "PdB2O4", "space_group": "I-42d", "property": "elastic stiffness", "method": {"name": "r²SCAN, from the stresses under strains of about 1% with the atoms relaxed, at 0 K", "program": "dft", "known_error": "In our tests of r²SCAN on semiconductors and insulators without moments, the bulk modulus was typically 6% from the measured one (167 crystals), and the shear modulus 4%, mostly too high (57)."}, "notes": ["The constants are the independent ones, in Voigt's notation, with x along a and y in the plane of a and b.", "The first three moduli are a polycrystal's, as Hill's means of Reuss's and Voigt's bounds, and they give the sound speeds and the Debye temperature. The hydrostatic bulk modulus is a single crystal's, in the limit of zero pressure. The minimum conductivity is Cahill's estimate of what vibrations alone would carry in the same solid fully disordered, at high temperature, and isn't the crystal's.", "An elastically stable crystal can still have unstable vibrations.", "The remaining notes are on the crystal's structure and ground state.", "In our tests on compounds of Rh, Ir, Pd, Pt or Au with oxygen or a halogen, the gap in r²SCAN was typically 30 to 50% narrower than HSE06's, which may itself be too wide."], "structure": {"cell": {"a": 11.685, "c": 5.709}, "sites": [["Pd", "4a", 0, 0, 0], ["Pd", "8d", 0.4196, 0.25, 0.125], ["B", "8d", 0.9992, 0.25, 0.125], ["B", "16e", 0.1483, 0.6846, 0.4465], ["O", "8d", 0.2487, 0.25, 0.125], ["O", "8d", 0.5893, 0.25, 0.125], ["O", "16e", 0.0698, 0.6625, 0.248], ["O", "16e", 0.0736, 0.1872, 0.2913]], "relaxed_in": "r²SCAN", "starting_structure": "a measured one from the Crystallography Open Database"}, "values": {"bulk_modulus_GPa": 205, "shear_modulus_GPa": 119, "young_modulus_GPa": 299, "poisson_ratio": 0.26, "elastically_stable": true, "elastic_constants_GPa": {"C11": 420, "C12": 108, "C13": 108, "C33": 362, "C44": 112, "C66": 87.8}, "density_g_per_cm3": 4.91, "hydrostatic_bulk_modulus_GPa": 204, "bulk_modulus_bounds_GPa": [204, 205], "shear_modulus_bounds_GPa": [116, 121], "universal_anisotropy_index": 0.2, "bulk_over_shear_modulus": 1.73, "young_moduli_along_x_y_z_GPa": [373, 373, 318], "linear_compressibilities_along_x_y_z_per_TPa": [1.52, 1.52, 1.86], "longitudinal_sound_speed_km_per_s": 8.6, "transverse_sound_speed_km_per_s": 4.92, "mean_sound_speed_km_per_s": 5.47, "debye_temperature_K": 774, "minimum_lattice_thermal_conductivity_W_per_m_K": 2.3}, "measured": ["Measured: density 4.92 g/cm³ (CuB2O4 type, single crystal, calculated from lattice parameters, X-ray)."], "ground_state": {"method": "r²SCAN", "program": "dft", "energy_above_hull_meV_per_atom": 0, "magnetic_order": "none"}, "run_times": {"this_property": ["r²SCAN relaxation in a fixed cell for the elastic constants, 5 runs (42 atoms, 45 k-points): from 20 s (3 steps) to 42 s (5 steps) on 16 vCPUs (AMD EPYC), summing to 2.6 min."]}}